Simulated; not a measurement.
{"formula": "YAgF4", "space_group": "I4_1/amd", "property": "spin–orbit splittings at the band edges", "method": {"name": "r²SCAN with spin–orbit coupling", "program": "dft", "known_error": "In our tests on 11 semiconductors with no atom heavier than tellurium, r²SCAN's split-off energies were typically 5% under the measured ones (in Carrier and Wei, arXiv:cond-mat/0403409), while its gaps are usually too narrow, and its spin splittings have had only one test against measurement (Sakano et al., arXiv:1205.3005)."}, "notes": ["The bands, and so the gap, were made self-consistent with spin–orbit coupling, with no atom moved.", "The crystal has an inversion, which with time reversal keeps every level twofold, so no band's spins are split.", "The remaining notes are on the crystal's structure and ground state.", "r²SCAN puts Cu's and Ag's filled d levels too high, so such a compound's gap is typically 1 to 2 eV too narrow, and can close."], "caution": "The crystal's structure or ground state is in some doubt; see the notes after the results.", "structure": {"origin_choice": 2, "cell": {"a": 5.619, "c": 10.729}, "sites": [["Ag", "4a", 0, 0.75, 0.125], ["Y", "4b", 0, 0.25, 0.375], ["F", "16f", 0.2822, 0, 0]], "relaxed_in": "r²SCAN", "starting_structure": "a calculated one from the Open Quantum Materials Database"}, "values": {"r²SCAN_gap_without_the_coupling_eV": 3.1, "r²SCAN_gap_with_the_coupling_eV": 3.01, "valence_top_at": "Γ", "conduction_bottom_at": "Γ", "valence_spin_splitting_meV": 0, "valence_spin_splitting_coefficient_α_eV_Å": 0, "conduction_spin_splitting_meV": 0, "conduction_spin_splitting_coefficient_α_eV_Å": 0}, "ground_state": {"method": "r²SCAN", "program": "dft", "energy_above_hull_meV_per_atom": 50, "magnetic_order": "none"}, "notes_on_the_results": {"notes": ["Without the coupling, neither edge is a threefold level that lies clear of the other bands, so no split-off energy is given.", "The remaining notes are on the crystal's structure and ground state.", "The crystal lies 50 meV per atom above another structure of this formula, one built by analogy with a form of KGdF₄, in space group Pnma."]}, "run_times": {"this_property": ["r²SCAN+SOC single point with band energies (12 atoms, 75 k-points, with a search for the band edges over many further k-points): 7 s on 16 vCPUs (AMD EPYC)."]}}